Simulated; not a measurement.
{"formula": "CuZn3InS5", "space_group": "P1", "property": "Seebeck coefficient against doping and temperature", "of": {"carriers": "holes"}, "method": {"name": "Boltzmann equation at a constant relaxation time, on HSE06's bands with spin–orbit coupling, as our own script fitted them to its levels and r²SCAN's", "program": "The DFT code and BoltzTraP2 26.3.1", "known_error": "In our only tests with gaps over 1 eV in r²SCAN, on three oxides and TiCoSb, whose gaps reach 2.2 eV, it fell short of all 14 measured coefficients, typically by a third. Our checks add no k-points between the lines that a note describes, so a value can occasionally be off by several times what they show, above all where many bands cross near an edge, as in a supercell."}, "notes": ["Each mass is that of one parabolic band with as many holes and the same conductivity or Seebeck coefficient.", "The values without an axis are for grains of all orientations side by side. In so low a symmetry the axes are the conductivity's principal ones, which are found anew at each doping and temperature.", "While one sign of carrier conducts, the coefficient depends on how the relaxation time changes with energy, and not on its length. The second set of values has scattering in proportion to the density of states, which in doped crystals missed measurements by more, nearly always falling short, and sometimes had the wrong sign.", "Doping only moves the Fermi level in the static crystal's bands, which is crude at 10²¹ per cm³. Phonon drag and polarons are left out, and whether the crystal can be so doped or so heated isn't calculated.", "The remaining notes are on the crystal's structure and ground state.", "r²SCAN puts Cu's and Ag's filled d levels too high, so such a compound's gap is typically 0.6 to 1.1 eV too narrow, and can close."], "structure": {"cell": {"a": 6.321, "b": 6.658, "c": 10.172, "alpha": 109.11, "beta": 90.02, "gamma": 89.97}, "sites": [["Cu", "1a", 0, 0, 0], ["Cu", "1a", 0.4993, 0.8712, 0.3973], ["Zn", "1a", 0.0033, 0.2028, 0.4015], ["Zn", "1a", 0.4972, 0.265, 0.2067], ["Zn", "1a", 0.496, 0.4629, 0.5892], ["Zn", "1a", 0.4987, 0.6697, 0.0017], ["Zn", "1a", 0.9903, 0.4022, 0.7944], ["Zn", "1a", 0.9972, 0.7995, 0.598], ["In", "1a", 0.499, 0.0616, 0.7994], ["In", "1a", 0.9978, 0.5984, 0.1997], ["S", "1a", 0.3627, 0.9988, 0.0099], ["S", "1a", 0.3657, 0.4143, 0.7971], ["S", "1a", 0.3674, 0.7907, 0.5868], ["S", "1a", 0.3694, 0.1957, 0.3999], ["S", "1a", 0.3907, 0.6001, 0.2006], ["S", "1a", 0.8624, 0.88, 0.4077], ["S", "1a", 0.8675, 0.2478, 0.1984], ["S", "1a", 0.8677, 0.6714, 0.9895], ["S", "1a", 0.8672, 0.4698, 0.5974], ["S", "1a", 0.8913, 0.0678, 0.8014]], "relaxed_in": "r²SCAN", "starting_structure": "a calculated one from the Materials Project"}, "values": {"net_doping_per_cm3": [1e+18, 1e+19, 1e+20, 1e+21], "seebeck_coefficient_microvolt_per_K": {"300 K": [542, 347, 178, 70], "600 K": [669, 471, 280, 119], "900 K": [728, 530, 334, 152]}, "seebeck_coefficient_with_scattering_by_density_of_states_microvolt_per_K": {"300 K": [456, 262, 96, 35], "600 K": [576, 379, 193, 63], "900 K": [646, 448, 255, 90]}, "seebeck_coefficient_by_axis_microvolt_per_K": {"best conducting": {"300 K": [520, 325, 159, 64], "600 K": [648, 451, 262, 108], "900 K": [711, 513, 318, 139]}, "second": {"300 K": [576, 381, 206, 79], "600 K": [698, 500, 307, 133], "900 K": [751, 553, 356, 167]}, "third": {"300 K": [569, 373, 191, 68], "600 K": [673, 475, 281, 114], "900 K": [726, 527, 331, 146]}}, "conductivity_over_relaxation_time_1e18_per_ohm_m_s": {"300 K": [0.023, 0.22, 2.0, 15], "600 K": [0.018, 0.17, 1.7, 14], "900 K": [0.015, 0.14, 1.4, 12]}, "conductivity_over_relaxation_time_by_axis_1e18_per_ohm_m_s": {"best conducting": {"300 K": [0.041, 0.4, 3.2, 20], "600 K": [0.026, 0.26, 2.4, 18], "900 K": [0.02, 0.2, 1.9, 16]}, "second": {"300 K": [0.017, 0.17, 1.7, 17], "600 K": [0.017, 0.17, 1.7, 17], "900 K": [0.016, 0.16, 1.6, 15]}, "third": {"300 K": [0.011, 0.11, 1.1, 8.4], "600 K": [0.0095, 0.095, 0.93, 7.8], "900 K": [0.0079, 0.079, 0.78, 6.6]}}, "fermi_level_below_the_valence_band_top_eV": {"300 K": [-0.1, -0.04, 0.04, 0.17], "600 K": [-0.26, -0.14, -0.02, 0.15], "900 K": [-0.46, -0.28, -0.1, 0.12]}, "conductivity_mass_in_electron_masses": {"300 K": [1.2, 1.3, 1.4, 1.8], "600 K": [1.6, 1.6, 1.7, 2.0], "900 K": [1.9, 1.9, 2.0, 2.3]}, "seebeck_mass_in_electron_masses": {"300 K": [1.5, 1.5, 1.7, 2.4], "600 K": [1.9, 1.9, 2.0, 2.2], "900 K": [2.0, 2.1, 2.1, 2.1]}, "highest_power_factor_over_relaxation_time_1e10_W_per_m_K2_s": {"300 K": 8.0, "600 K": 21, "900 K": 29}, "doping_at_that_power_factor_per_cm3": {"300 K": 6e+20, "600 K": 7e+20, "900 K": 8e+20}, "seebeck_coefficient_at_that_power_factor_microvolt_per_K": {"300 K": 91, "600 K": 144, "900 K": 169}, "with_a_coefficient_of_at_least_100_microvolt_per_K": {"highest_power_factor_over_relaxation_time_1e10_W_per_m_K2_s": {"300 K": 7.9}, "doping_at_that_power_factor_per_cm3": {"300 K": 5e+20}, "seebeck_coefficient_at_that_power_factor_microvolt_per_K": {"300 K": 101}}, "gap_of_these_bands_eV": 2.18}, "ground_state": {"method": "r²SCAN", "program": "dft", "energy_above_hull_meV_per_atom": 11, "magnetic_order": "none"}, "notes_on_the_results": {"notes": ["The bands are r²SCAN's, corrected by a fit to HSE06's own levels at 37 k-points. Near the edges the fit misses a point that is left out of it by about 2 meV, on average.", "The bands have a gap of 2.18 eV, against a gap of 1.30 eV in r²SCAN with spin–orbit coupling.", "Within 0.3 eV of their top, the valence bands have maxima at Γ (one valley), at Γ (one valley, 0.07 eV lower) and at Γ (one valley, 0.13 eV lower).", "The sums count the calculated bands' states within 1.2 eV of the band edges, with BoltzTraP2's limit on the Fermi function's argument (fd._FD_XMAX) set to 60. For the second set, our script finds the mean squared velocity at each energy in bins of 0.005 meV, on up to eight randomly shifted k-meshes.", "BoltzTraP2 interpolated the bands from 568 k-points that symmetry leaves distinct, and misses further points near the edges by about 1 meV. The crystal's lattice planes lie up to 9.6 Å apart, so each k-point near a band edge was put on a line of 12 across the zone, at right angles to those planes. As a check, the sums were repeated with lines of half as many, and with a Fourier series that is smoother from one line to the next, each time with other random shifts. That changes the given tables of Seebeck coefficients and conductivities by 1% or less, with a coefficient's size taken as at least 86 μV/K and at most 500.", "The highest power factor is sought among the dopings of 10¹⁷ to 10²¹ per cm³ that give the coefficient the carriers' own sign, and leave the Fermi level within 0.5 eV of the gap. At 300 K its coefficient is under 100 μV/K in size, so the carriers' own conduction of heat would leave a poor thermoelectric."]}, "run_times": {"this_property": ["r²SCAN+SOC single point with band energies, 12 runs (20 atoms, 24 k-points): from 27 s (bands at 9 k-points) to 5.7 min (bands at 80 k-points) on 16 vCPUs, summing to 28 min.", "Gaussian-process model of a hybrid's correction to the bands, 3 runs: 1 to 2 s each on 4 vCPUs (Intel Xeon), summing to 4 s.", "HSE06+SOC single point with band energies, 4 runs (20 atoms, 12 k-points, light settings): from 1.9 min (bands at 6 k-points) to 3.9 min (bands at 9 k-points) on 32 vCPUs (AMD EPYC), summing to 11 min.", "BoltzTraP2, band interpolation and Boltzmann transport, 3 runs (20 atoms, 20 bands): from 17 s to 27 s (both of those: 568 irreducible k-points) on 4 vCPUs (AMD EPYC), summing to 69 s.", "BoltzTraP2, band interpolation and search for valleys (20 atoms, 20 bands, 175 irreducible k-points): 6 s on 4 vCPUs (AMD EPYC).", "Together these used 13 vCPU-hours."]}}